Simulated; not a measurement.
{"formula": "Co2Ga2Sn", "space_group": "P-3m1", "property": "Mössbauer parameters", "of": {"nucleus": "119Sn"}, "method": {"name": "r²SCAN", "program": "dft", "known_error": "In our tests its isomer shifts missed 27 measured ones by 0.12 mm/s on average, and its splittings were typically a quarter off, and too large for tin(II)."}, "notes": ["The parameters are for atoms at rest. Velocities are for the γ ray of 23.87 keV. The splitting has the sign of eQVzz, for the excited level's tabulated quadrupole moment Q of −132 mb (Stone, IAEA, INDC(NDS)-0833, 2021).", "The hyperfine field rests on the calculated magnetic order, leaves out its orbital and dipolar parts, and isn't given as a value. At Sb in Pd₂MnSb it was 15% too large (Phys. Rev. C 13, OSTI 7362589).", "The isomer shift is against CaSnO₃ or SnO₂, from the density at the nucleus by a straight line that is fitted to the measured shifts of 27 sites. How well it ranks similar crystals hasn't been tested.", "Spin–orbit coupling is left out, which can move the gradients at and beside Sn. In our tests it moved some heavy elements' by next to nothing, and Bi's in Bi₂Se₃ by over half.", "The gradients are those of the magnetic state, whose order, uneven filling of the orbitals or slight distortion can give a site a gradient or an asymmetry that the structure's symmetry forbids.", "The remaining notes are on the crystal's structure and ground state.", "r²SCAN puts the magnetic metals Cr, Fe and Co too low in energy beside many of their compounds, so one that has been made can seem unstable, most of all where that element is among its competing phases. r²SCAN puts grey tin, the reference for Sn, about 0.1 eV per atom too far below white tin, the metal (against the real difference in Mehl et al., arXiv:2010.07168). So a metal's formation energy can be about 0.1 eV too high for each Sn atom, as our fit to measured intermetallics also finds, with a wide scatter. That changes its energy above the hull only where elemental Sn is a competing phase.", "r²SCAN can give a metal moments that are too large, or that the real one lacks, and can choose the wrong order."], "caution": "The crystal's structure or ground state is in some doubt; see the notes after the results.", "values": {"sites": {"Sn": {"isomer_shift_mm_per_s": 1.56, "quadrupole_splitting_mm_per_s": -2.21, "Vzz_1e21_V_per_m2": 26.6, "asymmetry": 0.03, "Vzz_axis": "along c", "contact_hyperfine_field_T": null}}}, "structure": {"cell": {"a": 4.2, "c": 4.875}, "sites": [["Co", "2d", "1/3", "2/3", 0.143], ["Ga", "2d", "1/3", "2/3", 0.6332], ["Sn", "1a", 0, 0, 0]], "relaxed_in": "r²SCAN", "starting_structure": "a guess, made by putting other elements into a known structure and scaling its cell"}, "ground_state": {"method": "r²SCAN", "program": "dft", "energy_above_hull_meV_per_atom": 126, "magnetic_order": "antiferromagnetic"}, "notes_on_the_results": {"notes": ["At Sn the calculation gives a contact hyperfine field of size 1.0 T.", "By Löwdin's projections, Sn's valence shell holds 1.27 s and 2.68 p electrons, of which the p orbital along the axis of Vzz holds 0.72 electrons, and the two across it 0.98 each on average. These counts move charge from anions to cations, so they compare only between sites with like neighbours, and to about 0.03 electron. In our tests such counts followed large changes of a gradient, but not always those of about 10%. In a few test crystals an s electron was worth about +3.6 mm/s of shift, and a p electron −0.4.", "The remaining notes are on the crystal's structure and ground state.", "In its magnetic order, a distortion strains the crystal by up to 0.4% and shifts atoms by up to 0.01 Å, which is averaged out in the structure that is given."]}, "run_times": {"this_property": ["r²SCAN single point with electric field gradients, 2 runs (10 atoms, spin-polarised): 65 s (1,248 k-points) and 2.4 min (2,688 k-points) on 16 vCPUs (AMD EPYC).", "r²SCAN single point (10 atoms, 576 k-points, spin-polarised): 51 s on 16 vCPUs (AMD EPYC).", "Together these used 70 vCPU-minutes."]}}